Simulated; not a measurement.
{"formula": "CoNi2Rh9", "space_group": "P4/mmm", "property": "Bader charges", "method": {"name": "r²SCAN, with Bader's analysis of the density", "program": "our DFT code", "known_error": "In our tests on over 100 crystals, our DFT code's and VASP's mean charges of an element differed by 0.01 e in the median, and by about 0.3 e at most, in perchlorates, where our DFT code's match a calculation with all the electrons."}, "notes": ["Sites are numbered by element in the order of the structure's list, and are given only where an element's atoms differ by 0.05 e or more.", "A Bader charge is not an oxidation state: in a salt it's usually smaller, and in an alloy it also counts how the atoms share the space.", "Our own script averages the atoms' charges, and gives any maximum of the density on a bond between two like atoms of a non-metal or metalloid to those atoms.", "Electrons between the atoms, as in an electride, count as an atom's unless the density has a maximum there.", "The remaining notes are on the crystal's structure and ground state.", "r²SCAN puts the magnetic metals Cr, Fe and Co too low in energy beside many of their compounds, so one that has been made can seem unstable, most of all where that element is among its competing phases.", "r²SCAN can give a metal moments that are too large, or that the real one lacks, and can choose the wrong order."], "values": {"mean_charges_e": {"Co": 0.51, "Ni": 0.27, "Rh": -0.12}, "charges_of_unlike_sites_e": {"Rh1": -0.16, "Rh2": -0.09, "Rh3": -0.1, "Rh4": -0.13}, "mean_basin_volumes_Å3": {"Co": 10.0, "Ni": 10.4, "Rh": 14.2}}, "structure": {"cell": {"a": 3.757, "c": 11.206}, "sites": [["Co", "1a", 0, 0, 0], ["Ni", "2g", 0, 0, 0.3342], ["Rh", "1c", 0.5, 0.5, 0], ["Rh", "2e", 0, 0.5, 0.5], ["Rh", "2h", 0.5, 0.5, 0.3333], ["Rh", "4i", 0, 0.5, 0.166]], "relaxed_in": "r²SCAN", "starting_structure": "a calculated one from the Alexandria database"}, "ground_state": {"method": "r²SCAN", "program": "our DFT code", "energy_above_hull_meV_per_atom": 24, "magnetic_order": "ferromagnetic"}, "run_times": {"this_property": ["Our DFT code, r²SCAN single point with Bader charges (12 atoms, 588 k-points, spin-polarised): 82 s on 16 vCPUs (Intel Xeon)."]}}